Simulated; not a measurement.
{"formula": "GdCoGa5", "space_group": "P4/mmm", "property": "electric field gradients and quadrupole couplings", "method": {"name": "r²SCAN", "program": "dft", "known_error": "In our tests on 74 crystals, none a known magnet or with a U, 83 quadrupole couplings lay typically 10% from the measured ones, but small ones can be far off, and in four salts with nearly degenerate d orbitals Fe's Mössbauer splittings were mostly 1.6 to 3 times too large."}, "notes": ["The gradients are for atoms at rest. Vzz is the tensor's principal value of largest size. A coupling is the size of eQVzz/h, for the isotope's tabulated quadrupole moment Q (Stone, IAEA, INDC(NDS)-0833, 2021). A site's number counts its element's sites in the structure's order.", "Spin–orbit coupling is left out, which can move the gradients at and beside Gd. In our tests it moved some heavy elements' by next to nothing, and Bi's in Bi₂Se₃ by over half.", "The gradient at Gd is less sure than the known error says: in our tests on three metals, Gd's was 0.4 to 1.6 times the measured one.", "The gradients are those of the magnetic state, whose order, uneven filling of the orbitals or slight distortion can give a site a gradient or an asymmetry that the structure's symmetry forbids. Where it makes a site's atoms differ, the largest is given. An NQR line leaves out the hyperfine field of that order, which would split it.", "The remaining notes are on the crystal's structure and ground state.", "r²SCAN can choose the wrong magnetic order in a metal."], "caution": "Some of these results are doubtful; see the notes after them.", "values": {"sites": {"Gd": {"Vzz_1e21_V_per_m2": -0.64, "asymmetry": 0.54, "isotope": "155Gd", "quadrupole_coupling_size_MHz": 19.6, "highest_NQR_line_MHz": 10.3}, "Co": {"Vzz_1e21_V_per_m2": null}, "Ga1": {"Vzz_1e21_V_per_m2": 5.81, "asymmetry": 0.06, "Vzz_axis": "along c", "isotope": "69Ga", "quadrupole_coupling_size_MHz": 24.0, "highest_NQR_line_MHz": 12.0}, "Ga2": {"Vzz_1e21_V_per_m2": 13.2, "asymmetry": 0.45, "Vzz_axis": "at right angles to c", "isotope": "69Ga", "quadrupole_coupling_size_MHz": 54.7, "highest_NQR_line_MHz": 28.3}}}, "structure": {"cell": {"a": 4.2, "c": 6.785}, "sites": [["Gd", "1a", 0, 0, 0], ["Co", "1b", 0, 0, 0.5], ["Ga", "1c", 0.5, 0.5, 0], ["Ga", "4i", 0, 0.5, 0.3129]], "relaxed_in": "r²SCAN", "starting_structure": "a calculated one from the Open Quantum Materials Database"}, "ground_state": {"method": "r²SCAN", "program": "dft", "energy_above_hull_meV_per_atom": 0, "magnetic_order": "antiferromagnetic"}, "notes_on_the_results": {"notes": ["In 10²¹ V/m², Vzz comes out as −0.54 (asymmetry 0.39) at Co. That isn't given as a value, since it changes much with the k-points.", "By Löwdin's projections, Ga1's p orbital along the axis of Vzz holds 0.61 electrons, and the two across it 0.71 each on average; Ga2's p orbital along the axis of Vzz holds 0.52 electrons, and the two across it 0.77 each on average. These counts move charge from anions to cations, so they compare only between sites with like neighbours, and to about 0.03 electron. In our tests such counts followed large changes of a gradient, but not always those of about 10%.", "At Gd, a coarser mesh of k-points may change the gradient by up to a quarter, or by 0.04 × 10²¹ V/m² where it is small."]}, "run_times": {"this_property": ["r²SCAN single point with electric field gradients, 2 runs (14 atoms, spin-polarised): 34 s (360 k-points) and 59 s (770 k-points) on 16 vCPUs (AMD EPYC).", "r²SCAN single point (14 atoms, 360 k-points, spin-polarised): 67 s on 16 vCPUs (Intel Xeon).", "Together these used 43 vCPU-minutes."]}}